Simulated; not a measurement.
{"formula": "BaSm2ZnO5", "space_group": "Pnma", "property": "relaxed structure and ground state", "method": {"name": "B3LYP", "program": "our DFT code", "in_general": "The crystal is relaxed with density functional theory in our DFT code, a plane-wave PAW code, using B3LYP, a hybrid functional that was fitted to molecules, with a fifth of exact exchange, with spin. DFT starts from a learned potential's guess (PET-MAD or PET-OMat) where that lies near the starting structure, and from the starting structure too where the guess goes far. A few collinear magnetic orders are tried wherever a moment survives, and the relaxation keeps the starting symmetry unless such an order lowers it. All this is at 0 K, for perfectly ordered crystals, without zero-point energy, spin–orbit coupling, a Hubbard U or long-range dispersion forces. Here r²SCAN relaxes each crystal first and searches its magnetic orders. B3LYP then relaxes it again on a coarser k-mesh, and its energy is corrected to the usual mesh by the change that r²SCAN shows between the two. In HSE06, where we tested it, that leaves an error of about 2 meV per atom in an insulator, and up to 20 in a metal. Where both functionals give a crystal no moments and a gap of over 0.15 eV, and r²SCAN shows that the coarser mesh displaces its structure, that is corrected in the same way.", "caveats": ["Holding 4f in the core can leave false steps in formation energy against La and Lu, which keep it in the valence. We haven't measured them in B3LYP. A frozen 4f shell overstates the lanthanides' contraction. In our r²SCAN tests against measured cells, insulators' volumes were typically 2% too large with Pr or Nd and 1 to 2% too small with Dy to Tm, against 0.5% too large with Y, La or Lu.", "Our PAW files hold the 4f electrons of Sm in the core, as those of a trivalent ion, so its 4f moments and levels are left out unless a method treats that shell by name."]}, "notes": ["Sm is calculated as trivalent, with its 4f electrons held in the core, so their moment and levels are left out. Its PAW file is pslibrary's, regenerated by Quantum ESPRESSO 7.5's atomic code with an added f projector that was set by agreement with VASP.", "Holding 4f in the core can leave false steps in formation energy against La and Lu, which keep it in the valence. We haven't measured them in B3LYP. A frozen 4f shell overstates the lanthanides' contraction. In our r²SCAN tests against measured cells, insulators' volumes were typically 2% too large with Pr or Nd and 1 to 2% too small with Dy to Tm, against 0.5% too large with Y, La or Lu."], "values": {"volume_Å3_per_atom": 15.1, "density_g_per_cm3": 7.13, "formation_energy_eV_per_atom": -3.057, "band_gap_eV": 4.97, "least_direct_gap_eV": 4.97, "magnetic_order_without_4f_moments": "none"}, "structure": {"cell": {"a": 12.687, "b": 5.86, "c": 7.309}, "sites": [["Ba", "4c", 0.1002, 0.25, 0.077], ["Sm", "4c", 0.2081, 0.25, 0.6159], ["Sm", "4c", 0.4257, 0.25, 0.8968], ["Zn", "4c", 0.3516, 0.25, 0.3079], ["O", "4c", 0.4022, 0.25, 0.5657], ["O", "8d", 0.0668, 0.5058, 0.6645], ["O", "8d", 0.2247, 0.0044, 0.3505]], "relaxed_in": "B3LYP", "starting_structure": "a measured one from the Crystallography Open Database", "before_relaxation": {"space_group": "Pnma", "cell": {"a": 12.588, "b": 5.812, "c": 7.204}, "sites": [["Ba", "4c", 0.0988, 0.25, 0.0754], ["Sm", "4c", 0.208, 0.25, 0.6186], ["Sm", "4c", 0.425, 0.25, 0.8965], ["Zn", "4c", 0.3501, 0.25, 0.311], ["O", "4c", 0.4004, 0.25, 0.5663], ["O", "8d", 0.0708, 0.5226, 0.6692], ["O", "8d", 0.2174, 0.002, 0.3566]]}}, "measured": ["Measured at an unlisted temperature: a = 12.588 Å, b = 5.812 Å and c = 7.204 Å (Kaduk et al., Journal of Research of the National Institute of Standards and Technology, 1999; COD 1521347). The relaxed volume is 3.1% larger. In the measured cell, the relaxed fractional coordinates put every atom within 0.12 Å of its measured place."], "notes_on_the_results": {"notes": ["Relaxed BaSm₂ZnO₅: space group Pnma, 36 atoms in the primitive cell, 15.10 Å³ per atom, 7.13 g/cm³", "Neighbours: Ba has 11 O at 2.72 to 3.39 Å and 1 Zn at 3.26 Å. Sm1 and Sm2 have 7 O at 2.36 to 2.49 Å and 1 Zn at 2.89 to 3.15 Å. Zn has 5 O (1 at 1.99, 2 at 2.05 and 2 at 2.18 Å) and 2 Sm at 2.89 and 3.15 Å [ZnO₅ square pyramid]. O1 has 1 Zn at 1.99 Å, 2 Sm at 2.44 and 2.49 Å and 3 Ba (1 at 2.72 and 2 at 2.93 Å). O2 and O3 have 1 Zn at 2.05 to 2.18 Å, 3 Sm at 2.36 to 2.44 Å and 2 Ba at 2.93 to 3.39 Å. The shortest Sm–Sm distance is 3.44 Å and Ba–Sm 3.64 Å.", "Formation energy: −3.057 eV per atom, from bcc Ba (space group Im-3m), rhombohedral Sm (space group R-3m), hcp Zn (space group P6_3/mmc) and O₂ molecules.", "Magnetism: no moments. Sm's 4f moment is left out, since its 4f electrons are held in the core.", "r²SCAN had relaxed the crystal to 14.59 Å³ per atom.", "Band gap (B3LYP): 4.97 eV, direct, at Γ. On this structure r²SCAN's gap is 3.54 eV, and direct."]}, "run_times": {"this_calculation": ["The learned potential PET-OMat, first guess at the structure, which DFT may not use (36 atoms): 8 s on 4 vCPUs (Intel Xeon).", "Our DFT code, r²SCAN single point, 2 runs (36 atoms): 11 s (8 k-points) and 28 s (16 k-points, spin-polarised) on 4 vCPUs (AMD EPYC).", "Our DFT code, r²SCAN single point, 2 runs (36 atoms, 105 k-points): 11 to 12 s each on 16 vCPUs (AMD EPYC).", "Our DFT code, r²SCAN relaxation (36 atoms, 16 k-points, 5 steps): 11 s on 16 vCPUs (AMD EPYC).", "Our DFT code, B3LYP relaxation (36 atoms, 8 k-points, 8 steps): 9.3 min on 16 vCPUs (AMD EPYC).", "Our DFT code, r²SCAN single point with band energies, 3 runs (36 atoms, 16 k-points): from 11 s (bands at 12 k-points) to 28 s (bands at 58 k-points) on 16 vCPUs (AMD EPYC), summing to 52 s.", "Our DFT code, B3LYP single point with band energies (36 atoms, 18 k-points, bands at 3 k-points): 3.5 min on 16 vCPUs (AMD EPYC).", "Together these used 3.9 vCPU-hours."]}}